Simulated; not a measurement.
{"material": "Au₅Sn on CdSe(0001)", "family": "metallic compounds on III–V and II–VI semiconductors", "design": {"semiconductor": "CdSe", "face": "(0001)", "contact": "Au5Sn"}, "name": "Au₅Sn on CdSe(0001)", "semiconductor": "CdSe", "semiconductor_face": "(0001)", "contact": "Au5Sn", "contact_structure": "relaxed from COD 1510571", "contact_space_group": "R32", "spin": "none, so any magnetic order is left out", "terminating_element": null, "segregated_element": null, "method": "Periodic cells of alternating semiconductor and contact, each with two interfaces and its own orientation of the contact, which takes the strain. The learned potential PET-MAD chose each cell's endings and arrangement. Our DFT code then relaxed all but the semiconductor's middle in r²SCAN (PAW, 480 eV). A barrier joins r²SCAN's Fermi level to the bulk's HSE06 band edges through the electrostatic potential in that middle, with spin–orbit coupling in the valence edge. It is the named face's, and the interface energy is the mean of that face's and the opposite one's. The interface energy is against the bulk semiconductor and the strained contact, whose strain energy is the learned potential's, at the chemical potentials given, which are in the middle of any range that is left free, and against the pure element for any added atoms. That with no reservoir has each cell at the potentials that favour it least, of those that the two crystals allow. A relaxation has settled once its forces are under 0.12 eV/Å and the next step promises under 0.03 eV, or once they are under 0.35 eV/Å and two steps have gained under 0.03 eV.", "check_against_measurements": {"summary": "This method failed its comparison with measurements on such contacts. Against 47 published barriers of cleanly laid contacts on III–V crystals, nearly all pure metals and two on an antimony-covered face, it was 0.30 eV off (root mean square), and 0.19 eV too low on average. The difference between two contacts on one crystal was 0.22 eV off, which is worse than the 0.17 eV of predicting none, though the difference between two semiconductors under one metal did beat that. These compounds, the ordered alloys and interface energies are unchecked. So these values are this method's, and aren't known to be a real contact's.", "properties": {}}, "notes": ["with one cell, the barrier is that of the arrangement found, and another search could give a different one", "on this polar face the barrier is rough, as the potential's slope in the semiconductor's middle is followed in a straight line to the face", "every interface is clean and at 0 K; the search lets the outer 3 to 4 Å of each crystal mix, which for a reactive metal can take up most or all of the contact, as that may be only 11 Å thick", "the search is short and can miss the lowest arrangement, and the barriers have no image lowering or band bending", "the k-mesh is shifted to leave out the zone's centre, so states at a band's very edge aren't sampled; a negative barrier means that the Fermi level lies in the band, and its size is rough", "VASP supplied the band edges' small steps from the k-mesh to the true extrema, and the spin–orbit shift", "the search could add or remove outer atoms, so the element that meets the contact needn't be the one that usually ends this face", "the comparison with measurements above has no II–VI crystal; in a separate one, electron barriers on ZnS, ZnTe and CdTe were nearly 0.4 eV too low"], "caution": "Some of these results are doubtful; see the notes after them.", "electron_barrier_eV": 0.12, "hole_barrier_eV": 1.3, "hse06_band_gap_eV": 1.41, "interface_energy_J_per_m2": 0.26, "interface_energy_with_no_reservoir_J_per_m2": 0.32, "values_are": "means over the cells", "cells_without_a_result": 0, "barrier_standard_error_eV": 0.14, "barrier_standard_error_is": "from the 0.14 eV by which such a contact's cells usually scatter", "chemical_potentials_against_the_elements_eV": {"Cd": -0.76, "Se": -0.76, "Au": -0.02, "Sn": -0.09}, "cells": [{"contact_face": "(0001)", "contact_strains_percent": [-2.1, -2.1], "area_angstrom2": 65.4, "formula": "Au47Cd32Se32Sn15", "electron_barrier_eV": 0.12, "hole_barrier_eV": 1.3, "interface_energy_J_per_m2": 0.26, "rough_electron_barrier_at_the_opposite_face_eV": 0.3, "k_mesh": [4, 4, 1], "largest_force_eV_per_angstrom": 0.067, "relaxation_settled": true, "thickest_mixed_layer_angstrom": 0.0, "contact_atoms": 62, "contact_atoms_over_3.6_angstrom_from_the_semiconductors": 51, "structure_from_the_learned_potential": {"lattice_angstrom": [[8.692, 0.0, 0.0], [-4.346, 7.528, 0.0], [2.213, -3.099, 47.217]], "species": ["Au", "Au", "Au", "Au", "Au", "Au", "Au", "Au", "Au", "Sn", "Sn", "Sn", "Au", "Au", "Sn", "Au", "Sn", "Au", "Se", "Se", "Se", "Se", "Cd", "Cd", "Cd", "Cd", "Se", "Se", "Se", "Se", "Cd", "Cd", "Cd", "Cd", "Se", "Se", "Se", "Se", "Cd", "Cd", "Cd", "Cd", "Se", "Se", "Se", "Se", "Cd", "Cd", "Cd", "Cd", "Se", "Se", "Se", "Se", "Cd", "Cd", "Cd", "Cd", "Se", "Se", "Se", "Se", "Cd", "Cd", "Cd", "Cd", "Se", "Se", "Se", "Se", "Cd", "Cd", "Cd", "Cd", "Se", "Se", "Se", "Se", "Cd", "Cd", "Cd", "Cd", "Au", "Au", "Au", "Au", "Sn", "Sn", "Sn", "Sn", "Au", "Au", "Au", "Au", "Au", "Au", "Au", "Au", "Au", "Au", "Au", "Au", "Sn", "Sn", "Sn", "Au", "Au", "Au", "Au", "Au", "Au", "Au", "Au", "Au", "Au", "Au", "Au", "Au", "Au", "Au", "Sn", "Sn", "Sn", "Au", "Au", "Au"], "cartesian_positions_angstrom": [[-0.006, 6.006, -19.058], [1.46, 3.515, -19.019], [-1.427, 3.497, -19.004], [4.356, 3.421, -19.052], [5.837, 0.933, -18.902], [2.848, 0.927, -18.92], [-2.929, 5.977, -18.846], [2.934, 5.975, -18.834], [-0.003, 0.933, -18.782], [2.369, 2.415, -16.591], [0.014, 4.548, -16.594], [6.332, 2.443, -16.575], [0.001, 7.431, -16.548], [4.355, 4.621, -16.465], [2.565, 6.592, -15.662], [0.002, 1.188, -15.69], [-2.556, 6.59, -15.65], [4.348, 2.046, -14.772], [0.001, 2.492, -13.069], [2.206, 6.284, -12.897], [-2.208, 6.288, -12.892], [4.347, 2.564, -12.373], [0.002, 7.467, -11.983], [-2.003, 3.778, -11.961], [2.005, 3.779, -11.959], [-0.006, 0.101, -11.933], [8.691, 0.007, -9.294], [2.155, 3.778, -9.295], [-0.0, 7.506, -9.305], [-2.156, 3.778, -9.296], [2.17, 6.277, -8.406], [4.346, 2.505, -8.442], [-2.17, 6.277, -8.406], [-0.0, 2.517, -8.403], [2.173, 6.273, -5.757], [4.346, 2.509, -5.757], [-2.173, 6.273, -5.757], [0.0, 2.509, -5.757], [0.0, 0.0, -4.877], [6.519, 3.764, -4.877], [0.0, 7.528, -4.877], [2.173, 3.764, -4.877], [0.0, 0.0, -2.212], [6.519, 3.764, -2.212], [0.0, 7.528, -2.212], [2.173, 3.764, -2.212], [2.173, 6.273, -1.332], [4.346, 2.509, -1.332], [-2.173, 6.273, -1.332], [0.0, 2.509, -1.332], [2.173, 6.273, 1.332], [4.346, 2.509, 1.332], [-2.173, 6.273, 1.332], [0.0, 2.509, 1.332], [0.0, 0.0, 2.212], [6.519, 3.764, 2.212], [0.0, 7.528, 2.212], [2.173, 3.764, 2.212], [0.0, 0.0, 4.877], [6.519, 3.764, 4.877], [0.0, 7.528, 4.877], [2.173, 3.764, 4.877], [2.173, 6.273, 5.757], [4.346, 2.509, 5.757], [-2.173, 6.273, 5.757], [0.0, 2.509, 5.757], [2.174, 6.264, 8.423], [4.332, 2.532, 8.426], [-2.138, 6.26, 8.426], [-0.021, 2.47, 8.426], [4.367, 0.025, 9.279], [2.133, 3.754, 9.279], [-2.172, 3.754, 9.295], [-4.324, 7.482, 9.282], [2.005, 3.753, 11.951], [4.419, 0.127, 11.951], [-4.269, 7.37, 11.955], [6.516, 3.748, 11.984], [2.164, 6.263, 12.903], [-0.104, 2.329, 12.877], [4.249, 2.668, 12.876], [-1.984, 6.25, 12.883], [-0.54, 1.135, 15.416], [-0.697, 6.485, 15.406], [3.398, 3.64, 15.409], [2.188, 6.266, 15.678], [2.168, 1.226, 15.664], [5.067, 5.814, 15.622], [0.359, 3.964, 15.619], [5.437, 1.458, 15.615], [-2.156, 5.417, 18.02], [5.089, 2.929, 18.012], [-0.724, 2.92, 18.025], [0.734, 0.387, 18.085], [3.654, 0.415, 18.081], [2.168, 2.931, 18.089], [0.72, 5.437, 18.169], [3.634, 5.406, 18.174], [6.549, 0.418, 18.16], [0.792, 3.736, 20.672], [-3.595, 6.325, 20.668], [5.048, 1.234, 20.646], [2.194, 6.272, 20.67], [2.198, 1.257, 20.616], [-2.151, 3.765, 20.602], [-0.732, 1.291, 20.637], [3.692, 3.779, 20.655], [-0.714, 6.228, 20.652], [6.548, 0.43, 23.161], [2.208, 2.936, 23.197], [-2.15, 5.437, 23.18], [-0.689, 2.94, 23.175], [3.659, 5.436, 23.197], [3.646, 0.41, 23.178], [0.748, 0.419, 23.181], [5.103, 2.924, 23.164], [0.749, 5.436, 23.194], [2.23, 6.287, 25.673], [2.164, 1.252, 25.658], [-2.135, 3.743, 25.74], [-0.705, 1.269, 25.695], [3.674, 3.758, 25.732], [-0.702, 6.263, 25.748], [0.745, 3.807, 25.748], [-3.566, 6.23, 25.764], [5.081, 1.262, 25.685]]}, "structure_relaxed_in_r2scan": {"lattice_angstrom": [[8.692, 0.0, 0.0], [-4.346, 7.528, 0.0], [2.088, -2.904, 47.305]], "species": ["Au", "Au", "Au", "Au", "Au", "Au", "Au", "Au", "Au", "Sn", "Sn", "Sn", "Au", "Au", "Sn", "Au", "Sn", "Au", "Se", "Se", "Se", "Se", "Cd", "Cd", "Cd", "Cd", "Se", "Se", "Se", "Se", "Cd", "Cd", "Cd", "Cd", "Se", "Se", "Se", "Se", "Cd", "Cd", "Cd", "Cd", "Se", "Se", "Se", "Se", "Cd", "Cd", "Cd", "Cd", "Se", "Se", "Se", "Se", "Cd", "Cd", "Cd", "Cd", "Se", "Se", "Se", "Se", "Cd", "Cd", "Cd", "Cd", "Se", "Se", "Se", "Se", "Cd", "Cd", "Cd", "Cd", "Se", "Se", "Se", "Se", "Cd", "Cd", "Cd", "Cd", "Au", "Au", "Au", "Au", "Sn", "Sn", "Sn", "Sn", "Au", "Au", "Au", "Au", "Au", "Au", "Au", "Au", "Au", "Au", "Au", "Au", "Sn", "Sn", "Sn", "Au", "Au", "Au", "Au", "Au", "Au", "Au", "Au", "Au", "Au", "Au", "Au", "Au", "Au", "Au", "Sn", "Sn", "Sn", "Au", "Au", "Au"], "cartesian_positions_angstrom": [[-0.083, 5.958, -19.047], [1.404, 3.511, -19.066], [-1.48, 3.465, -19.096], [4.296, 3.416, -19.18], [5.79, 0.914, -18.991], [2.847, 0.915, -18.9], [-2.961, 5.965, -18.883], [2.897, 5.956, -18.783], [-0.02, 0.92, -18.888], [2.273, 2.466, -16.624], [-0.114, 4.591, -16.586], [6.406, 2.294, -16.655], [0.068, 7.545, -16.502], [4.457, 4.691, -16.601], [2.525, 6.47, -15.629], [-0.01, 1.038, -15.785], [-2.436, 6.618, -15.593], [4.381, 2.454, -14.909], [0.0, 2.54, -13.037], [2.233, 6.283, -12.88], [-2.209, 6.273, -12.856], [4.33, 2.512, -12.445], [0.011, 7.44, -11.971], [-2.042, 3.744, -11.936], [2.028, 3.763, -11.928], [0.017, 0.149, -11.94], [8.689, 0.016, -9.29], [2.156, 3.782, -9.267], [-0.002, 7.509, -9.292], [-2.17, 3.779, -9.272], [2.17, 6.287, -8.409], [4.338, 2.505, -8.439], [-2.18, 6.284, -8.411], [-0.01, 2.523, -8.406], [2.173, 6.273, -5.757], [4.346, 2.509, -5.757], [-2.173, 6.273, -5.757], [0.0, 2.509, -5.757], [0.0, 0.0, -4.877], [6.519, 3.764, -4.877], [0.0, 7.528, -4.877], [2.173, 3.764, -4.877], [0.0, 0.0, -2.212], [6.519, 3.764, -2.212], [0.0, 7.528, -2.212], [2.173, 3.764, -2.212], [2.173, 6.273, -1.332], [4.346, 2.509, -1.332], [-2.173, 6.273, -1.332], [0.0, 2.509, -1.332], [2.173, 6.273, 1.332], [4.346, 2.509, 1.332], [-2.173, 6.273, 1.332], [0.0, 2.509, 1.332], [0.0, 0.0, 2.212], [6.519, 3.764, 2.212], [0.0, 7.528, 2.212], [2.173, 3.764, 2.212], [0.0, 0.0, 4.877], [6.519, 3.764, 4.877], [0.0, 7.528, 4.877], [2.173, 3.764, 4.877], [2.173, 6.273, 5.757], [4.346, 2.509, 5.757], [-2.173, 6.273, 5.757], [0.0, 2.509, 5.757], [2.176, 6.247, 8.42], [4.334, 2.539, 8.418], [-2.121, 6.256, 8.417], [-0.023, 2.446, 8.416], [4.38, 0.031, 9.275], [2.124, 3.733, 9.288], [-2.16, 3.749, 9.293], [-4.315, 7.458, 9.284], [1.988, 3.691, 11.948], [4.435, 0.145, 11.936], [-4.273, 7.333, 11.948], [6.539, 3.758, 11.964], [2.144, 6.206, 12.841], [-0.13, 2.281, 12.901], [4.273, 2.699, 12.891], [-1.959, 6.258, 12.876], [-0.552, 1.248, 15.481], [-0.768, 6.646, 15.401], [3.786, 3.722, 15.463], [2.081, 5.97, 15.588], [2.175, 1.488, 15.634], [5.034, 6.183, 15.645], [-0.086, 4.053, 15.714], [5.433, 1.313, 15.58], [-2.16, 5.419, 17.976], [5.1, 2.926, 18.024], [-0.71, 2.925, 18.178], [0.743, 0.398, 18.076], [3.658, 0.439, 18.071], [2.169, 2.967, 18.038], [0.738, 5.463, 18.199], [3.653, 5.422, 18.171], [6.559, 0.436, 18.089], [0.793, 3.696, 20.72], [-3.499, 6.247, 20.736], [5.106, 1.273, 20.622], [2.252, 6.241, 20.678], [2.223, 1.221, 20.554], [-2.136, 3.76, 20.602], [-0.681, 1.182, 20.656], [3.654, 3.755, 20.687], [-0.62, 6.234, 20.682], [6.547, 0.4, 23.12], [2.205, 2.956, 23.256], [-2.131, 5.455, 23.247], [-0.694, 2.927, 23.135], [3.667, 5.399, 23.262], [3.615, 0.431, 23.096], [0.733, 0.416, 23.194], [5.099, 2.924, 23.133], [0.737, 5.446, 23.24], [2.189, 6.243, 25.673], [2.228, 1.211, 25.615], [-2.148, 3.728, 25.655], [-0.726, 1.238, 25.67], [3.674, 3.704, 25.916], [-0.722, 6.242, 25.854], [0.711, 3.728, 25.747], [-3.596, 6.218, 25.776], [5.094, 1.227, 25.562]]}}], "notes_on_the_results": {"notes": ["at electron barriers under 0.16 eV the Fermi level is inside r²SCAN's own conduction band, whose electrons may hold the barrier up", "the search could add or remove atoms at the chemical potentials given, as if from a reservoir, and the interface energy includes what that gained; had the two crystals been their only source, with pure elements left over, the same cells would give 0.32 J/m², or less if those elements reacted in turn", "the calculated gap is 0.2 to 0.4 eV narrower than the measured one"]}, "run_times": ["structure search with the learned potential PET-MAD (126 atoms): 679 s on 16 vCPUs (AMD EPYC).", "r²SCAN relaxation in our DFT code (126 atoms): 409 s on 16 vCPUs (AMD EPYC).", "r²SCAN single point in our DFT code (126 atoms): 704 s on 60 vCPUs (Intel Xeon)."]}